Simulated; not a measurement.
{"formula": "Y2PdAu", "space_group": "P2_1/m", "property": "surface energy and work function", "of": {"face": "(1 0 0)", "termination": "2 Y, with PdAu at 0.56 Å beneath it as cut"}, "method": {"name": "r²SCAN on a slab", "program": "dft", "known_error": "In our r²SCAN tests, work functions were 0.2 eV too low on average and up to 0.7 (37 faces of 16 crystals), and five elements' mean surface energies within 21% of measurement; compounds' are untested."}, "notes": ["The surface stress is rough: in our test on one face of a metal, it went from 0.8 to 1.9 N/m with the mesh and the thickness.", "The cut breaks 5.7 Y–Au (2.97 Å) and 5.7 Y–Pd (2.92 Å) bonds per nm², for the two new faces together.", "The slab is bare and stoichiometric. A learned potential (PET-OMat) chose its cut and starting positions, from which r²SCAN relaxed it. A reconstruction may have been missed, and no other thickness was tried.", "The values leave out spin–orbit coupling."], "caution": "The crystal's structure or ground state is in some doubt; see the notes after the results.", "values": {"surface_energy_J_per_m2": 1.05, "work_function_eV": 3.08, "tensile_surface_stress_averaged_over_directions_N_per_m": 0.9, "outer_atoms_move_out_from_slab_middle_A": {"Y": -0.11}}, "structure": {"cell": {"a": 5.649, "b": 4.608, "c": 7.552, "beta": 109.77}, "sites": [["Y", "2e", 0.2204, 0.25, 0.4319], ["Y", "2e", 0.2284, 0.25, 0.9299], ["Pd", "2e", 0.6705, 0.25, 0.2936], ["Au", "2e", 0.6705, 0.25, 0.7917]], "relaxed_in": "r²SCAN", "starting_structure": "a calculated one from the Alexandria database", "slab": {"atoms": 24, "thickness_A": 15.9, "surface_cell": {"a": 4.61, "b": 7.55, "gamma": 90.0}}}, "ground_state": {"method": "r²SCAN", "program": "dft", "energy_above_hull_meV_per_atom": 0, "magnetic_order": "none"}, "notes_on_the_results": {"notes": ["The remaining notes are on the crystal's structure and ground state.", "Learned potentials relaxed some other structures of this formula and put them higher, and DFT didn't calculate them, so one may still be lower."]}, "run_times": {"this_property": ["The learned potential PET-OMat, first guess at the structure, which DFT may not use (8 atoms): 10 s on 4 vCPUs (AMD EPYC).", "The learned potential PET-OMat, screening and relaxations of candidate slabs, 3 runs (at most 112 atoms): from 25 s (1 face) to 2.6 min (15 faces) on 16 vCPUs, summing to 3.8 min.", "r²SCAN relaxation in a fixed cell, 5 runs (cell with vacuum): from 10 s (16 atoms, 56 k-points, 5 steps) to 2.7 min (24 atoms, 40 k-points, 4 steps) on 16 vCPUs, summing to 5.2 min.", "r²SCAN single point, 8 runs: from 20 s (24 atoms, 84 k-points, cell with vacuum) to 66 s (24 atoms, 96 k-points, cell with vacuum) on 16 vCPUs, summing to 4.3 min.", "Together these used 3.6 vCPU-hours.", "These runs were for 5 cuts of its faces together."]}}